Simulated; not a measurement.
{"formula": "Na6AgBr8", "space_group": "Fm-3m", "property": "magnetocrystalline anisotropy and orbital moments", "method": {"name": "r²SCAN with spin–orbit coupling, by second variation with a local stand-in for r²SCAN's exchange–correlation kernel in the spins' response", "program": "dft", "known_error": "On 20 ferromagnetic metals in our tests, given their measured structures and orders, it had the measured easy direction for 15 and the anisotropy constant within a factor of two for 10, but another order can reverse its sign."}, "notes": ["These values belong to the calculated collinear order, which may well not be the real one, and another order would have others.", "The finest k-mesh has 125 points, with 216 empty bands and a smearing of 0.1 eV.", "By its cubic symmetry the crystal has no anisotropy of second order.", "An element's sites are numbered as they come in the structure.", "The remaining notes are on the crystal's structure and ground state.", "Without a U, r²SCAN+rVV10 can turn an insulating oxide or halide with moments into a metal.", "r²SCAN+rVV10 can give a metal moments that are too large, or that the real one lacks, and can choose the wrong order."], "caution": "The crystal's structure or ground state is in some doubt; see the notes after the results.", "structure": {"cell": {"a": 11.696}, "sites": [["Na", "24d", 0, 0.25, 0.25], ["Ag", "4a", 0, 0, 0], ["Br", "8c", 0.25, 0.25, 0.25], ["Br", "24e", 0.2378, 0, 0]], "relaxed_in": "r²SCAN+rVV10", "starting_structure": "a calculated one from the Alexandria database"}, "values": {"anisotropy_constant_MJ_per_m3": null}, "ground_state": {"method": "r²SCAN+rVV10", "program": "dft", "energy_above_hull_meV_per_atom": 24, "magnetic_order": "ferromagnetic"}, "notes_on_the_results": {"notes": ["None of the figures below is given as a value, since it is an oxide or a halide that comes out as a metal, which is often false and then spoils the anisotropy.", "Spin–orbit coupling is added to the collinear state by second variation. In r²SCAN the spin moments within atomic spheres are Ag 0.29, Br2 0.10 μB.", "Orbital moments within atomic spheres, in second variation, with the spins along a, and positive where parallel to the atom's spin: Ag 0.033; Br2 0.008 μB.", "The remaining notes are on the crystal's structure and ground state.", "The Ag ions lie on a symmetry axis and, by a rough count from the net moment, may have their d level partly filled. Uniform strains that split it led to no clearly lower state, but no run started from a Jahn–Teller distortion that alternates from ion to ion. So r²SCAN+rVV10 could have missed a gap that needs such a distortion, or an order of the orbitals or charges.", "The ground state's Fermi level lies about 0.2 eV below a gap of about 3.7 eV, with 1 hole between them for every 15 atoms."]}, "run_times": {"this_property": ["r²SCAN single point with force-theorem magnetic anisotropy (15 atoms, 5×5×5 k-mesh, spin-polarised): 43 s on 16 vCPUs (Intel Xeon)."]}}